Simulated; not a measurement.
{"formula": "La4GeAsSe2", "space_group": "P2/m", "property": "surface energy and work function", "of": {"face": "(0 0 1)", "termination": "half a plane of AsSe, with 2 La at 1.79 Å beneath it as cut"}, "method": {"name": "r²SCAN+rVV10 on a slab", "program": "dft", "known_error": "In our r²SCAN tests, work functions were 0.2 eV too low on average and up to 0.7 (37 faces of 16 crystals), and five elements' mean surface energies within 21% of measurement; compounds' are untested."}, "notes": ["The surface stress is rough: in our test on one face of a metal, it went from 0.8 to 1.9 N/m with the mesh and the thickness.", "The cut leaves half of one plane on each side, and a face that ends in a whole plane can have very different values.", "The slab is bare and stoichiometric. A learned potential (PET-OMat) chose its cut and starting positions, from which r²SCAN+rVV10 relaxed it. A reconstruction may have been missed, and no other thickness was tried."], "caution": "Some of these results are doubtful; see the notes after them.", "values": {"surface_energy_J_per_m2": 1.43, "work_function_eV": 4.32, "tensile_surface_stress_averaged_over_directions_N_per_m": -0.3, "outer_atoms_move_out_from_slab_middle_A": {"As": -0.26, "Se": -0.21}}, "structure": {"cell": {"a": 7.547, "b": 4.36, "c": 7.55, "beta": 109.51}, "sites": [["La", "2m", 0.2399, 0, 0.7487], ["La", "2n", 0.2407, 0.5, 0.2455], ["Ge", "1a", 0, 0, 0], ["As", "1f", 0, 0.5, 0.5], ["Se", "1e", 0.5, 0.5, 0], ["Se", "1g", 0.5, 0, 0.5]], "relaxed_in": "r²SCAN+rVV10", "starting_structure": "a calculated one from the Alexandria database", "slab": {"atoms": 32, "thickness_A": 14.2, "surface_cell": {"a": 7.55, "b": 8.72, "gamma": 90.0}}}, "ground_state": {"method": "r²SCAN+rVV10", "program": "dft", "energy_above_hull_meV_per_atom": 2, "magnetic_order": "none"}, "notes_on_the_results": {"notes": ["Those differ slightly, which adds to the error of any difference between the runs, and can by itself fail a check.", "The cut breaks 9.1 La–As (3.05 Å) and 9.1 La–Se (3.12 to 3.14 Å) bonds per nm², for the two new faces together.", "Another cut of this face gives 1.43 J/m², as the mean of its two sides."]}, "run_times": {"this_property": ["The learned potential PET-OMat, first guess at the structure, which DFT may not use (8 atoms): 8 s on 4 vCPUs (AMD EPYC).", "The learned potential PET-OMat, screening and relaxations of candidate slabs, 4 runs (at most 112 atoms): from 40 s (1 face) to 95 s (14 faces) on 16 vCPUs (AMD EPYC), summing to 3.8 min.", "r²SCAN+rVV10 relaxation in a fixed cell, 3 runs (cell with vacuum, 4 steps): from 77 s to 94 s (both of those: 32 atoms, 25 k-points) on 16 vCPUs (Intel Xeon), summing to 4.2 min.", "r²SCAN+rVV10 single point, 7 runs: from 15 s (8 atoms, 1,001 k-points) to 3.3 min (32 atoms, 56 k-points, cell with vacuum) on 16 vCPUs, summing to 8.1 min.", "r²SCAN+rVV10 relaxation in a fixed cell (16 atoms, 45 k-points, cell with vacuum, 7 steps): 5.9 min on 16 vCPUs (Intel Xeon).", "r²SCAN+rVV10 single point (16 atoms, 104 k-points, cell with vacuum): 1.8 min on 16 vCPUs (Intel Xeon).", "Together these used 6.3 vCPU-hours.", "These runs were for 4 cuts of its faces together."]}}